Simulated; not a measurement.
{"formula": "BaIrSi2", "space_group": "C222_1", "property": "Bader charges", "method": {"name": "r²SCAN, with Bader's analysis of the density", "program": "our DFT code", "known_error": "In our tests on over 100 crystals, our DFT code's and VASP's mean charges of an element differed by 0.01 e in the median, and by about 0.3 e at most, in perchlorates, where our DFT code's match a calculation with all the electrons."}, "notes": ["Sites are numbered by element in the order of the structure's list, and are given only where an element's atoms differ by 0.05 e or more.", "A Bader charge is not an oxidation state: in a salt it's usually smaller, and in an alloy it also counts how the atoms share the space.", "Our own script averages the atoms' charges, and gives any maximum of the density on a bond between two like atoms of a non-metal or metalloid to those atoms.", "Electrons between the atoms, as in an electride, count as an atom's unless the density has a maximum there.", "The values leave out spin–orbit coupling."], "structure": {"cell": {"a": 8.055, "b": 15.04, "c": 8.077}, "sites": [["Ba", "4a", 0.2403, 0, 0], ["Ba", "4b", 0, 0.6302, 0.25], ["Ba", "4b", 0, 0.8594, 0.25], ["Ir", "4a", 0.7631, 0, 0], ["Ir", "8c", 0.1236, 0.2802, 0.375], ["Si", "8c", 0.1029, 0.1161, 0.3591], ["Si", "8c", 0.1034, 0.3977, 0.1481], ["Si", "8c", 0.1651, 0.2291, 0.0871]], "relaxed_in": "r²SCAN", "starting_structure": "a calculated one from the Open Quantum Materials Database"}, "values": {"mean_charges_e": {"Ba": 1.2, "Ir": -1.79, "Si": 0.29}, "charges_of_unlike_sites_e": {"Ir1": -2.08, "Ir2": -1.64, "Si1": 0.24, "Si2": 0.27, "Si3": 0.37}, "mean_basin_volumes_Å3": {"Ba": 24.1, "Ir": 25.2, "Si": 16.1}}, "ground_state": {"method": "r²SCAN", "program": "our DFT code", "energy_above_hull_meV_per_atom": 26, "magnetic_order": "none"}, "notes_on_the_results": {"notes": ["The remaining notes are on the crystal's structure and ground state.", "The ground state's Fermi level lies about 0.3 eV below a gap of about 0.4 eV, with 2 holes between them for every 24 atoms."]}, "run_times": {"this_property": ["Our DFT code, r²SCAN single point with Bader charges (24 atoms, 200 k-points): 43 s on 16 vCPUs (AMD EPYC)."]}}